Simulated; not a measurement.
{"formula": "Ag3BiS3", "space_group": "R3c", "property": "Seebeck coefficient against doping and temperature", "of": {"carriers": "holes"}, "method": {"name": "Boltzmann equation at a constant relaxation time, on HSE06's bands with spin–orbit coupling, as our own script fitted them to its levels and r²SCAN's", "program": "The DFT code and BoltzTraP2 26.3.1", "known_error": "In our tests on 16 doped crystals with gaps under 1 eV in r²SCAN, it missed 66 measured coefficients by 20 μV/K in the median, and nine in ten by under 70."}, "notes": ["BoltzTraP2 interpolated the bands from 163 k-points that symmetry leaves distinct, and misses further points near the edges by about 2 meV.", "Each mass is that of one parabolic band with as many holes and the same conductivity or Seebeck coefficient.", "The values without an axis are for grains of all orientations side by side.", "While one sign of carrier conducts, the coefficient depends on how the relaxation time changes with energy, and not on its length. The second set of values has scattering in proportion to the density of states, which in doped crystals missed measurements by more, nearly always falling short, and sometimes had the wrong sign.", "The highest power factor is sought among the dopings of 10¹⁷ to 10²¹ per cm³ that give the coefficient the carriers' own sign, and leave the Fermi level within 0.5 eV of the gap.", "Doping only moves the Fermi level in the static crystal's bands, which is crude at 10²¹ per cm³. Phonon drag and polarons are left out, and whether the crystal can be so doped or so heated isn't calculated.", "The remaining notes are on the crystal's structure and ground state.", "r²SCAN puts Cu's and Ag's filled d levels too high, so such a compound's gap is typically 0.6 to 1.1 eV too narrow, and can close.", "With spin–orbit coupling a gap in r²SCAN is usually too narrow, so it needn't be nearer the real one than the gap without."], "caution": "Some of these results are doubtful; see the notes after them.", "values": {"net_doping_per_cm3": [1e+18, 1e+19, 1e+20, 1e+21], "seebeck_coefficient_microvolt_per_K": {"300 K": [403, 213, 69, null], "600 K": [495, 299, 126, null], "900 K": [548, 353, 169, null]}, "seebeck_coefficient_with_scattering_by_density_of_states_microvolt_per_K": {"300 K": [352, 167, 41, null], "600 K": [442, 248, 83, null], "900 K": [493, 297, 118, null]}, "seebeck_coefficient_by_axis_microvolt_per_K": {"a": {"300 K": [404, 213, 69, null], "600 K": [495, 300, 126, null], "900 K": [549, 353, 170, null]}, "c": {"300 K": [402, 212, 68, null], "600 K": [493, 298, 124, null], "900 K": [546, 351, 168, null]}}, "conductivity_over_relaxation_time_1e18_per_ohm_m_s": {"300 K": [0.058, 0.57, 5.3, null], "600 K": [0.055, 0.54, 5.1, null], "900 K": [0.052, 0.51, 4.9, null]}, "conductivity_over_relaxation_time_by_axis_1e18_per_ohm_m_s": {"a": {"300 K": [0.07, 0.69, 6.4, null], "600 K": [0.066, 0.66, 6.2, null], "900 K": [0.063, 0.62, 5.9, null]}, "c": {"300 K": [0.034, 0.34, 3.1, null], "600 K": [0.032, 0.32, 3.0, null], "900 K": [0.03, 0.3, 2.8, null]}}, "undoped_seebeck_coefficient_microvolt_per_K": {"900 K": 232}, "undoped_seebeck_coefficient_with_scattering_by_density_of_states_microvolt_per_K": {"900 K": 631}, "undoped_seebeck_coefficient_by_axis_microvolt_per_K": {"a": {"900 K": 388}, "c": {"900 K": -164}}, "undoped_conductivity_over_relaxation_time_1e18_per_ohm_m_s": {"900 K": 0.0024}, "undoped_conductivity_over_relaxation_time_by_axis_1e18_per_ohm_m_s": {"a": {"900 K": 0.0026}, "c": {"900 K": 0.0021}}, "undoped_carriers_of_each_sign_per_cm3": {"900 K": 3.1e+16}, "fermi_level_below_the_valence_band_top_eV": {"300 K": [-0.06, 0.01, 0.15, null], "600 K": [-0.17, -0.04, 0.13, null], "900 K": [-0.3, -0.12, 0.1, null]}, "conductivity_mass_in_electron_masses": {"300 K": [0.49, 0.49, 0.53, null], "600 K": [0.51, 0.52, 0.55, null], "900 K": [0.55, 0.55, 0.58, null]}, "seebeck_mass_in_electron_masses": {"300 K": [0.5, 0.5, 0.51, null], "600 K": [0.5, 0.51, 0.52, null], "900 K": [0.51, 0.52, 0.52, null]}, "highest_power_factor_over_relaxation_time_1e10_W_per_m_K2_s": {"300 K": 3.0, "600 K": 8.2, "900 K": 14}, "doping_at_that_power_factor_per_cm3": {"300 K": 3e+19, "600 K": 9e+19, "900 K": 1e+20}, "seebeck_coefficient_at_that_power_factor_microvolt_per_K": {"300 K": 138, "600 K": 136, "900 K": 143}, "gap_of_these_bands_eV": 1.28}, "structure": {"cell": {"a": 11.272, "c": 8.706}, "sites": [["Ag", "18b", 0.0329, 0.4004, 0], ["Bi", "6a", 0, 0, 0.1533], ["S", "18b", 0.2253, 0.1202, 0.4959]], "relaxed_in": "r²SCAN", "starting_structure": "a calculated one, made by putting other elements into a structure from the Materials Project or the Crystallography Open Database and relaxing it with the learned potential PET-OMat"}, "ground_state": {"method": "r²SCAN", "program": "dft", "energy_above_hull_meV_per_atom": 16, "magnetic_order": "none"}, "notes_on_the_results": {"notes": ["The bands are r²SCAN's, corrected by a fit to HSE06's own levels at 36 k-points. Near the edges the fit misses a point that is left out of it by about 4 meV, on average.", "The bands have a gap of 1.28 eV, against a gap of 0.79 eV in r²SCAN with spin–orbit coupling.", "Within 0.3 eV of their top, the valence bands have maxima at Γ (one valley).", "The undoped values hang on the gap, and the coefficient above all on the assumption that electrons and holes have the same relaxation time. At 900 K they hold only for a perfect crystal, since a real one's defects can outnumber so few carriers. At 300 and 600 K the gap is too wide for the sums to give them.", "A null Seebeck coefficient at one doping is where the Fermi level would lie over 0.5 eV beyond the gap, which wasn't calculated.", "The remaining notes are on the crystal's structure and ground state.", "The crystal's relaxation moved far from the starting structure.", "Another structure of this formula, one built by analogy with a form of Ag₃SbS₃, in space group P2_1/c, lies 11 meV per atom below the crystal."]}, "run_times": {"this_property": ["r²SCAN+SOC single point with band energies, 6 runs (14 atoms, 28 k-points): from 13 s (bands at 6 k-points) to 57 s (bands at 54 k-points) on 16 vCPUs (AMD EPYC), summing to 3.3 min.", "Gaussian-process model of a hybrid's correction to the bands, 3 runs: 1 to 2 s each on 4 vCPUs (Intel Xeon), summing to 4 s.", "HSE06+SOC single point with band energies, 5 runs (14 atoms, 3×3×3 k-mesh, bands at 6 k-points, light settings): 3.0 to 5.0 min each on 32 vCPUs, summing to 18 min.", "BoltzTraP2, band interpolation and Boltzmann transport (14 atoms, 14 bands, 163 irreducible k-points): 4 s on 4 vCPUs (Intel Xeon).", "BoltzTraP2, band interpolation and search for valleys (14 atoms, 14 bands, 163 irreducible k-points): 2 s on 4 vCPUs (Intel Xeon).", "Together these used 10 vCPU-hours."]}}